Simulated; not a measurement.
{"material": "GaAs₀.₁₂₅P₀.₄₃₇₅Sb₀.₄₃₇₅/CdS on InP(110)", "family": "junctions between semiconductors of different families", "design": {"substrate": "InP", "face": "110", "first": "GaAs0.125P0.4375Sb0.4375", "second": "CdS"}, "junction": "GaAs₀.₁₂₅P₀.₄₃₇₅Sb₀.₄₃₇₅/CdS on InP(110)", "substrate": "InP", "face": "110", "method": "VASP. Each layer is strained to the substrate's lattice and relaxed in r²SCAN+rVV10. Its band edges are HSE06's, plus the shift that spin–orbit coupling gives the valence edge in r²SCAN. A superlattice of the two, relaxed in r²SCAN, lines them up. An alloy's conduction edge is the centre of its lowest unfolded valley. Its valence edge comes from the centre of its cell's three top levels, split again by the standard three-band formula, with its parents' calculated splitting under this strain and the cell's own strength of spin–orbit coupling.", "check_against_measurements": {"summary": "Against 14 measured junctions between families, the barrier for holes missed by 0.38 eV on average and by up to 0.75. Ten have germanium or its tin alloy as one side, six of them from one laboratory, and all ten steps came out too large in size. Only two join a III–V to a II–VI, and both came out about 0.2 eV too small. The other two, with silicon and copper chloride, came out 0.6 eV too small, and silicon-rich layers were left out of these rules after that was seen. Ten were measured on (001), where the offset depends on the interface's make-up, and all were calculated on (110). Barriers for electrons missed by 0.34 on average, their changes were no better than predicting none, and the gaps weren't scored.", "properties": {"barrier for holes": {"bar": "missed, with values 0.38 eV off on average against a bar of 0.34, though its error in a change is 0.17 where predicting no change has 0.49", "least_change_taken_as_resolved": "0.65 eV"}}, "failed": {"barrier for electrons": "an error in a change of 0.34 eV, against a bar of 0.17 and 0.33 for predicting no change"}}, "limits": "The atoms are at rest and the interfaces abrupt. Each layer is taken as coherent and uniform, whether or not it could be grown so. This method's gaps are mostly too small, by up to about 0.3 eV in cubic III–V compounds, 0.5 in cubic II–VI ones and 0.9 in ZnO, so it can close a narrow gap that is really open. Real interfaces between families mix and dope each other, which is left out. Against the centre of the top levels in cells of 256 atoms, in r²SCAN without spin–orbit coupling, an alloy's valence edge was mostly within 0.04 eV, but up to 0.12 too low in alloys of very unlike anions, whose highest, partly localised level lay up to 0.18 above it. The small cell also mixes the valleys, so the conduction edge can lie 0.3 eV above the cell's lowest level, and is then uncertain by about 0.1.", "definition": "A barrier is the step in energy that a carrier meets in passing from the first layer into the second, as the mean of the superlattice's two interfaces. For electrons it is the second layer's conduction edge less the first's, and for holes the first layer's valence edge less the second's.", "barriers_eV": {"HSE06": {"electrons": -0.443, "holes": 1.618}, "HSE06 with spin–orbit coupling": {"electrons": -0.443, "holes": 1.689}}, "alignment_as_calculated": "of type II, with electrons in the second layer and holes in the first, whose edges lie 0.40 eV apart (within the method's error of touching), though its smaller barrier is near enough to zero for the method's error to change the type", "first_layer": {"material": "GaAs0.125P0.4375Sb0.4375", "cell": "one special quasirandom structure of 32 atoms", "unstrained_a_by_Vegards_law_A": 5.757, "mean_strain_in_plane_percent": 2.22, "strain_along_growth_axis_percent": -1.11, "mean_tensile_stress_in_plane_GPa": 3.4, "mean_bond_lengths_A": {"Ga–As": 2.501, "Ga–P": 2.421, "Ga–Sb": 2.637}, "band_gap_eV": {"HSE06": 0.918, "HSE06 with spin–orbit coupling": 0.84}, "HSE06_valleys_above_conduction_edge_eV": {"Γ": [0.0], "L": [0.16, 0.15, 0.42, 0.45], "X": [0.7, 0.69, 0.52], "Δ": [0.59, 0.58, 0.54]}, "splitting_of_top_two_valence_bands_from_its_parents_under_this_strain_eV": 0.185, "small_cells_own_highest_level_above_the_valence_edge_eV": 0.167, "structure_before_relaxing": {"cell_A": [[8.323, 0.0, 0.0], [0.0, 11.77, 0.0], [0.0, 0.0, 8.035]], "symbols": ["Ga", "P", "Ga", "P", "Ga", "P", "Ga", "P", "Ga", "P", "Ga", "As", "Ga", "Sb", "Ga", "P", "Ga", "As", "Ga", "Sb", "Ga", "Sb", "Ga", "P", "Ga", "Sb", "Ga", "Sb", "Ga", "Sb", "Ga", "Sb"], "positions_A": [[0.0, 0.0, 1.004], [0.0, 1.471, 3.013], [2.081, 2.942, 3.013], [2.081, 4.414, 1.004], [0.0, 0.0, 5.022], [0.0, 1.471, 7.031], [2.081, 2.942, 7.031], [2.081, 4.414, 5.022], [0.0, 5.885, 1.004], [0.0, 7.356, 3.013], [2.081, 8.828, 3.013], [2.081, 10.299, 1.004], [0.0, 5.885, 5.022], [0.0, 7.356, 7.031], [2.081, 8.828, 7.031], [2.081, 10.299, 5.022], [4.161, 0.0, 1.004], [4.161, 1.471, 3.013], [6.242, 2.942, 3.013], [6.242, 4.414, 1.004], [4.161, 0.0, 5.022], [4.161, 1.471, 7.031], [6.242, 2.942, 7.031], [6.242, 4.414, 5.022], [4.161, 5.885, 1.004], [4.161, 7.356, 3.013], [6.242, 8.828, 3.013], [6.242, 10.299, 1.004], [4.161, 5.885, 5.022], [4.161, 7.356, 7.031], [6.242, 8.828, 7.031], [6.242, 10.299, 5.022]]}, "structure_after_relaxing": {"cell_A": [[8.323, 0.0, 0.0], [0.0, 11.77, 0.0], [0.0, 0.0, 8.051]], "symbols": ["Ga", "P", "Ga", "P", "Ga", "P", "Ga", "P", "Ga", "P", "Ga", "As", "Ga", "Sb", "Ga", "P", "Ga", "As", "Ga", "Sb", "Ga", "Sb", "Ga", "P", "Ga", "Sb", "Ga", "Sb", "Ga", "Sb", "Ga", "Sb"], "positions_A": [[0.083, 0.209, 1.008], [0.054, 1.537, 3.046], [2.02, 2.961, 3.036], [2.005, 4.353, 1.045], [0.137, 0.143, 5.02], [0.075, 1.541, 7.008], [1.943, 3.054, 7.036], [2.038, 4.358, 4.999], [0.162, 5.885, 1.153], [0.092, 7.303, 3.062], [1.94, 8.892, 3.088], [2.021, 10.389, 1.045], [0.037, 5.756, 4.908], [0.058, 7.339, 7.024], [2.054, 9.052, 6.967], [2.01, 10.393, 4.982], [4.067, 0.026, 1.135], [4.103, 1.54, 3.06], [6.3, 2.825, 3.134], [6.281, 4.389, 1.023], [3.993, -0.044, 4.922], [4.125, 1.525, 7.023], [6.418, 2.909, 6.901], [6.309, 4.341, 4.986], [3.967, 5.712, 1.005], [4.122, 7.319, 3.042], [6.434, 8.639, 3.027], [6.291, 10.365, 1.064], [4.155, 5.597, 5.014], [4.072, 7.317, 7.006], [6.227, 8.793, 7.057], [6.278, 10.359, 4.991]]}}, "second_layer": {"material": "CdS", "cell": "four atoms", "unstrained_a_by_Vegards_law_A": 5.863, "mean_strain_in_plane_percent": 0.38, "strain_along_growth_axis_percent": -0.43, "mean_tensile_stress_in_plane_GPa": 0.3, "mean_bond_lengths_A": {"Cd–S": 2.541}, "band_gap_eV": {"HSE06": 2.094, "HSE06 with spin–orbit coupling": 2.087}, "HSE06_valleys_above_conduction_edge_eV": {"Γ": [-0.0], "L": [1.93, 1.93, 1.98, 1.98], "X": [2.35, 2.35, 2.36], "Δ": [2.46, 2.46, 2.47]}, "r2SCAN_splitting_of_top_two_valence_bands_eV": 0.024, "structure_before_relaxing": {"cell_A": [[4.161, 0.0, 0.0], [0.0, 5.885, 0.0], [0.0, 0.0, 4.136]], "symbols": ["Cd", "S", "Cd", "S"], "positions_A": [[0.0, 0.0, 1.034], [0.0, 1.471, 3.102], [2.081, 2.942, 3.102], [2.081, 4.414, 1.034]]}, "structure_after_relaxing": {"cell_A": [[4.161, 0.0, 0.0], [0.0, 5.885, 0.0], [0.0, 0.0, 4.128]], "symbols": ["Cd", "S", "Cd", "S"], "positions_A": [[0.0, -0.005, 1.032], [-0.0, 1.477, 3.096], [2.081, 2.937, 3.096], [2.081, 4.419, 1.032]]}}, "superlattice_before_relaxing": {"cell_A": [[8.323, 0.0, 0.0], [0.0, 11.77, 0.0], [0.0, 0.0, 32.614]], "symbols": ["Ga", "P", "Ga", "P", "Ga", "P", "Ga", "P", "Ga", "P", "Ga", "As", "Ga", "Sb", "Ga", "P", "Ga", "As", "Ga", "Sb", "Ga", "Sb", "Ga", "P", "Ga", "Sb", "Ga", "Sb", "Ga", "Sb", "Ga", "Sb", "Ga", "P", "Ga", "P", "Ga", "P", "Ga", "P", "Ga", "P", "Ga", "As", "Ga", "Sb", "Ga", "P", "Ga", "As", "Ga", "Sb", "Ga", "Sb", "Ga", "P", "Ga", "Sb", "Ga", "Sb", "Ga", "Sb", "Ga", "Sb", "Cd", "S", "Cd", "S", "Cd", "S", "Cd", "S", "Cd", "S", "Cd", "S", "Cd", "S", "Cd", "S", "Cd", "S", "Cd", "S", "Cd", "S", "Cd", "S", "Cd", "S", "Cd", "S", "Cd", "S", "Cd", "S", "Cd", "S", "Cd", "S", "Cd", "S", "Cd", "S", "Cd", "S", "Cd", "S", "Cd", "S", "Cd", "S", "Cd", "S", "Cd", "S", "Cd", "S", "Cd", "S", "Cd", "S", "Cd", "S", "Cd", "S", "Cd", "S"], "positions_A": [[0.083, 0.209, 1.008], [0.054, 1.537, 3.046], [2.02, 2.961, 3.036], [2.005, 4.353, 1.045], [0.137, 0.143, 5.02], [0.075, 1.541, 7.008], [1.943, 3.054, 7.036], [2.038, 4.358, 4.999], [0.162, 5.885, 1.153], [0.092, 7.303, 3.062], [1.94, 8.892, 3.088], [2.021, 10.389, 1.045], [0.037, 5.756, 4.908], [0.058, 7.339, 7.024], [2.054, 9.052, 6.967], [2.01, 10.393, 4.982], [4.067, 0.026, 1.135], [4.103, 1.54, 3.06], [6.3, 2.825, 3.134], [6.281, 4.389, 1.023], [3.993, 11.726, 4.922], [4.125, 1.525, 7.023], [6.418, 2.909, 6.901], [6.309, 4.341, 4.986], [3.967, 5.712, 1.005], [4.122, 7.319, 3.042], [6.434, 8.639, 3.027], [6.291, 10.365, 1.064], [4.155, 5.597, 5.014], [4.072, 7.317, 7.006], [6.227, 8.793, 7.057], [6.278, 10.359, 4.991], [0.083, 0.209, 9.059], [0.054, 1.537, 11.097], [2.02, 2.961, 11.087], [2.005, 4.353, 9.096], [0.137, 0.143, 13.072], [0.075, 1.541, 15.059], [1.943, 3.054, 15.087], [2.038, 4.358, 13.051], [0.162, 5.885, 9.204], [0.092, 7.303, 11.113], [1.94, 8.892, 11.14], [2.021, 10.389, 9.096], [0.037, 5.756, 12.96], [0.058, 7.339, 15.075], [2.054, 9.052, 15.018], [2.01, 10.393, 13.033], [4.067, 0.026, 9.186], [4.103, 1.54, 11.111], [6.3, 2.825, 11.185], [6.281, 4.389, 9.074], [3.993, 11.726, 12.973], [4.125, 1.525, 15.074], [6.418, 2.909, 14.952], [6.309, 4.341, 13.037], [3.967, 5.712, 9.056], [4.122, 7.319, 11.093], [6.434, 8.639, 11.078], [6.291, 10.365, 9.116], [4.155, 5.597, 13.065], [4.072, 7.317, 15.057], [6.227, 8.793, 15.108], [6.278, 10.359, 13.042], [0.0, 11.765, 17.134], [0.0, 1.477, 19.198], [2.081, 2.937, 19.198], [2.081, 4.419, 17.134], [0.0, 11.765, 21.262], [0.0, 1.477, 23.326], [2.081, 2.937, 23.326], [2.081, 4.419, 21.262], [0.0, 11.765, 25.39], [0.0, 1.477, 27.454], [2.081, 2.937, 27.454], [2.081, 4.419, 25.39], [0.0, 11.765, 29.518], [0.0, 1.477, 31.582], [2.081, 2.937, 31.582], [2.081, 4.419, 29.518], [0.0, 5.88, 17.134], [0.0, 7.362, 19.198], [2.081, 8.822, 19.198], [2.081, 10.304, 17.134], [0.0, 5.88, 21.262], [0.0, 7.362, 23.326], [2.081, 8.822, 23.326], [2.081, 10.304, 21.262], [0.0, 5.88, 25.39], [0.0, 7.362, 27.454], [2.081, 8.822, 27.454], [2.081, 10.304, 25.39], [0.0, 5.88, 29.518], [0.0, 7.362, 31.582], [2.081, 8.822, 31.582], [2.081, 10.304, 29.518], [4.161, 11.765, 17.134], [4.161, 1.477, 19.198], [6.242, 2.937, 19.198], [6.242, 4.419, 17.134], [4.161, 11.765, 21.262], [4.161, 1.477, 23.326], [6.242, 2.937, 23.326], [6.242, 4.419, 21.262], [4.161, 11.765, 25.39], [4.161, 1.477, 27.454], [6.242, 2.937, 27.454], [6.242, 4.419, 25.39], [4.161, 11.765, 29.518], [4.161, 1.477, 31.582], [6.242, 2.937, 31.582], [6.242, 4.419, 29.518], [4.161, 5.88, 17.134], [4.161, 7.362, 19.198], [6.242, 8.822, 19.198], [6.242, 10.304, 17.134], [4.161, 5.88, 21.262], [4.161, 7.362, 23.326], [6.242, 8.822, 23.326], [6.242, 10.304, 21.262], [4.161, 5.88, 25.39], [4.161, 7.362, 27.454], [6.242, 8.822, 27.454], [6.242, 10.304, 25.39], [4.161, 5.88, 29.518], [4.161, 7.362, 31.582], [6.242, 8.822, 31.582], [6.242, 10.304, 29.518]]}, "superlattice_after_relaxing": {"cell_A": [[8.323, 0.0, 0.0], [0.0, 11.77, 0.0], [0.0, 0.0, 32.614]], "symbols": ["Ga", "P", "Ga", "P", "Ga", "P", "Ga", "P", "Ga", "P", "Ga", "As", "Ga", "Sb", "Ga", "P", "Ga", "As", "Ga", "Sb", "Ga", "Sb", "Ga", "P", "Ga", "Sb", "Ga", "Sb", "Ga", "Sb", "Ga", "Sb", "Ga", "P", "Ga", "P", "Ga", "P", "Ga", "P", "Ga", "P", "Ga", "As", "Ga", "Sb", "Ga", "P", "Ga", "As", "Ga", "Sb", "Ga", "Sb", "Ga", "P", "Ga", "Sb", "Ga", "Sb", "Ga", "Sb", "Ga", "Sb", "Cd", "S", "Cd", "S", "Cd", "S", "Cd", "S", "Cd", "S", "Cd", "S", "Cd", "S", "Cd", "S", "Cd", "S", "Cd", "S", "Cd", "S", "Cd", "S", "Cd", "S", "Cd", "S", "Cd", "S", "Cd", "S", "Cd", "S", "Cd", "S", "Cd", "S", "Cd", "S", "Cd", "S", "Cd", "S", "Cd", "S", "Cd", "S", "Cd", "S", "Cd", "S", "Cd", "S", "Cd", "S", "Cd", "S", "Cd", "S", "Cd", "S", "Cd", "S"], "positions_A": [[0.068, 0.228, 1.168], [0.055, 1.732, 3.059], [2.028, 3.177, 3.058], [2.035, 4.586, 1.113], [0.137, 0.342, 5.032], [0.075, 1.74, 7.005], [1.949, 3.245, 7.04], [2.035, 4.551, 5.018], [0.129, 6.027, 1.103], [0.082, 7.499, 2.999], [1.944, 9.08, 3.156], [2.036, 10.52, 1.15], [0.032, 5.95, 4.862], [0.061, 7.533, 6.985], [2.063, 9.242, 6.99], [2.01, 10.586, 5.024], [4.072, 0.147, 1.108], [4.105, 1.733, 2.99], [6.298, 3.026, 3.154], [6.259, 4.552, 1.038], [3.993, 11.917, 4.87], [4.13, 1.715, 6.979], [6.419, 3.107, 6.917], [6.308, 4.532, 5.003], [4.002, 5.915, 0.964], [4.121, 7.526, 3.002], [6.424, 8.84, 3.022], [6.269, 10.467, 0.99], [4.156, 5.784, 4.971], [4.083, 7.511, 6.973], [6.234, 8.994, 7.066], [6.282, 10.555, 4.991], [0.083, 0.402, 9.035], [0.062, 1.738, 11.046], [2.029, 3.168, 11.066], [2.014, 4.556, 9.082], [0.125, 0.339, 12.989], [0.035, 1.723, 14.933], [1.965, 3.107, 14.941], [2.044, 4.568, 13.034], [0.163, 6.079, 9.167], [0.098, 7.493, 11.076], [1.943, 9.085, 11.135], [2.021, 10.582, 9.1], [0.025, 5.967, 12.932], [0.024, 7.49, 15.059], [2.07, 9.1, 14.932], [2.009, 10.577, 13.034], [4.07, 0.213, 9.142], [4.102, 1.727, 11.065], [6.299, 3.013, 11.198], [6.281, 4.584, 9.09], [3.998, 11.91, 12.919], [4.156, 1.66, 15.028], [6.387, 3.081, 14.924], [6.304, 4.555, 13.05], [3.973, 5.914, 9.035], [4.12, 7.511, 11.082], [6.437, 8.82, 11.12], [6.296, 10.552, 9.144], [4.166, 5.817, 13.078], [4.13, 7.487, 15.113], [6.244, 8.999, 15.173], [6.28, 10.556, 13.086], [0.004, 11.853, 16.89], [-0.003, 1.262, 19.166], [2.071, 2.71, 19.155], [2.046, 4.195, 17.052], [0.004, 11.561, 21.244], [0.002, 1.267, 23.321], [2.075, 2.744, 23.311], [2.081, 4.207, 21.226], [0.003, 11.581, 25.417], [-0.007, 1.254, 27.516], [2.071, 2.717, 27.473], [2.074, 4.2, 25.404], [0.004, 11.56, 29.618], [0.065, 1.334, 31.692], [2.068, 2.968, 31.773], [2.076, 4.2, 29.536], [0.014, 5.753, 17.175], [0.011, 7.177, 19.273], [2.077, 8.651, 19.077], [2.041, 10.226, 17.011], [0.006, 5.675, 21.321], [0.005, 7.157, 23.377], [2.076, 8.639, 23.294], [2.081, 10.09, 21.2], [0.003, 5.679, 25.45], [-0.005, 7.153, 27.523], [2.073, 8.623, 27.461], [2.075, 10.099, 25.387], [0.009, 5.665, 29.597], [0.065, 7.196, 31.675], [2.073, 8.84, 31.749], [2.077, 10.1, 29.532], [4.173, 11.679, 17.141], [4.165, 1.287, 19.281], [6.252, 2.727, 19.136], [6.281, 4.203, 17.021], [4.156, 11.556, 21.326], [4.157, 1.281, 23.373], [6.245, 2.737, 23.282], [6.242, 4.219, 21.209], [4.154, 11.567, 25.443], [4.162, 1.27, 27.515], [6.245, 2.732, 27.419], [6.243, 4.213, 25.36], [4.147, 11.566, 29.596], [4.084, 1.32, 31.671], [6.24, 2.756, 31.584], [6.241, 4.215, 29.48], [4.15, 5.686, 17.178], [4.156, 7.175, 19.252], [6.25, 8.625, 19.187], [6.299, 10.215, 17.166], [4.155, 5.682, 21.306], [4.154, 7.164, 23.36], [6.244, 8.617, 23.316], [6.241, 10.104, 21.258], [4.153, 5.669, 25.417], [4.16, 7.164, 27.473], [6.244, 8.627, 27.416], [6.243, 10.116, 25.369], [4.147, 5.661, 29.522], [4.076, 7.175, 31.594], [6.229, 8.631, 31.561], [6.236, 10.109, 29.474]]}, "run_times": ["r²SCAN+rVV10 relaxation of a strained layer in VASP, 2 runs (4 to 32 atoms): 118 to 2,402 s each on 16 vCPUs (AMD EPYC, Intel Xeon).", "r²SCAN and HSE06 levels of a strained layer in VASP, 2 runs (4 to 32 atoms): 110 to 2,976 s each on 16 vCPUs (AMD EPYC, Intel Xeon).", "r²SCAN levels of a strained layer, without and with spin–orbit coupling, in VASP, 2 runs (4 to 32 atoms): 64 to 772 s each on 16 vCPUs (AMD EPYC).", "r²SCAN relaxation of the superlattice in VASP (128 atoms): 2,701 s on 60 vCPUs (Intel Xeon)."]}